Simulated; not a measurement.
{"formula": "Cu19Ge16", "space_group": "P1", "property": "relaxed structure and formation energy", "method": {"name": "r²SCAN", "program": "dft", "known_error": "On alloys and other crystals with few anions or none in our tests, it missed measured formation enthalpies by 0.05 eV per atom and volumes by 1.5% on average. Its competing phases and elements may have used any of our builds. Put on one zero, their energies agreed within 0.13 meV per atom in nine of ten, but about one magnetic run in fifty ended in another state."}, "notes": ["A learned potential took the relaxation's first steps, and DFT finished it. No distortion of lower symmetry was looked for, except any that an order of spins or orbitals brings, so the crystal may be unstable against one.", "The hull is built from a list of measured and predicted phases of these elements, in the same method. Most of those were relaxed by a learned potential and then loosely by DFT, which in a few left the potential's cell as it was.", "In our tests the cohesive energies of 22 transition metals missed by 0.4 eV per atom on average, and a compound carries its elements' errors in proportion.", "The states at the Fermi level are averaged over about 0.1 eV.", "A label such as Cu1 counts that element's sites, in the structure's order.", "The formation energy is relative to fcc Cu and diamond Ge.", "Our list of phases has no other structure of this formula, so none was compared."], "structure": {"cell": {"a": 6.77, "b": 9.187, "c": 9.249, "alpha": 115.68, "beta": 90.14, "gamma": 90.1}, "sites": [["Cu", "1a", 0, 0, 0], ["Cu", "1a", -0.0012, 0.2415, 0.2622], ["Cu", "1a", 0.0089, 0.4926, 0.5082], ["Cu", "1a", 0.0138, 0.998, 0.505], ["Cu", "1a", 0.0123, 0.248, 0.7488], ["Cu", "1a", 0.0182, 0.7437, 0.2548], ["Cu", "1a", 0.0252, 0.4981, 0.9964], ["Cu", "1a", 0.1728, 0.745, 0.5081], ["Cu", "1a", 0.3499, 0.6212, 0.1264], ["Cu", "1a", 0.502, 0.8737, 0.6305], ["Cu", "1a", 0.5049, 0.617, 0.3812], ["Cu", "1a", 0.5084, 0.37, 0.1288], ["Cu", "1a", 0.5125, 0.1211, 0.8765], ["Cu", "1a", 0.5166, 0.1245, 0.3796], ["Cu", "1a", 0.5112, 0.8718, 0.1264], ["Cu", "1a", 0.5161, 0.3669, 0.6303], ["Cu", "1a", 0.5257, 0.6175, 0.8809], ["Cu", "1a", 0.6739, 0.1218, 0.128], ["Cu", "1a", 0.999, 0.7467, 0.7527], ["Ge", "1a", 0.1675, 0.4707, 0.2483], ["Ge", "1a", 0.1743, 0.0141, 0.7711], ["Ge", "1a", 0.1721, 0.759, 0.9924], ["Ge", "1a", 0.1825, 0.244, 0.502], ["Ge", "1a", 0.3156, 0.1225, 0.1305], ["Ge", "1a", 0.3467, 0.6127, 0.6462], ["Ge", "1a", 0.3499, 0.355, 0.8622], ["Ge", "1a", 0.3558, 0.891, 0.3841], ["Ge", "1a", 0.6707, 0.8588, 0.8632], ["Ge", "1a", 0.6746, 0.3858, 0.3958], ["Ge", "1a", 0.6833, 0.1166, 0.6268], ["Ge", "1a", 0.7071, 0.6163, 0.1288], ["Ge", "1a", 0.8165, 0.7478, 0.5034], ["Ge", "1a", 0.8475, 0.2622, 0.9949], ["Ge", "1a", 0.8479, 0.4947, 0.7538], ["Ge", "1a", 0.8534, 0.9813, 0.2582]], "relaxed_in": "r²SCAN", "before_relaxation": {"source": "a guess, made by putting other elements into another crystal's structure, and relaxing or resizing it with learned potentials", "space_group": "P1", "cell": {"a": 6.785, "b": 9.164, "c": 9.19, "alpha": 115.32, "beta": 90.16, "gamma": 90.12}, "sites": [["Cu", "1a", 0, 0, 0], ["Cu", "1a", 0.0011, 0.2423, 0.2609], ["Cu", "1a", 0.0071, 0.4933, 0.5073], ["Cu", "1a", 0.0152, 0.9984, 0.5059], ["Cu", "1a", 0.0158, 0.2494, 0.7485], ["Cu", "1a", 0.0221, 0.7459, 0.2525], ["Cu", "1a", 0.0274, 0.4991, 0.9971], ["Cu", "1a", 0.1726, 0.7457, 0.5088], ["Cu", "1a", 0.3534, 0.6212, 0.1248], ["Cu", "1a", 0.5027, 0.8746, 0.6297], ["Cu", "1a", 0.505, 0.6171, 0.3825], ["Cu", "1a", 0.509, 0.3705, 0.1296], ["Cu", "1a", 0.5109, 0.1206, 0.8773], ["Cu", "1a", 0.5168, 0.1252, 0.3805], ["Cu", "1a", 0.518, 0.871, 0.1266], ["Cu", "1a", 0.5188, 0.3672, 0.631], ["Cu", "1a", 0.5315, 0.6175, 0.8809], ["Cu", "1a", 0.6749, 0.1228, 0.1284], ["Cu", "1a", 0.9978, 0.7466, 0.7534], ["Ge", "1a", 0.1708, 0.472, 0.2503], ["Ge", "1a", 0.1766, 0.0138, 0.7699], ["Ge", "1a", 0.1802, 0.7608, 0.9898], ["Ge", "1a", 0.1859, 0.2461, 0.5027], ["Ge", "1a", 0.3159, 0.1199, 0.1299], ["Ge", "1a", 0.3429, 0.6113, 0.6486], ["Ge", "1a", 0.3509, 0.3562, 0.864], ["Ge", "1a", 0.3563, 0.891, 0.3824], ["Ge", "1a", 0.6722, 0.86, 0.8635], ["Ge", "1a", 0.6766, 0.385, 0.3947], ["Ge", "1a", 0.6865, 0.118, 0.6284], ["Ge", "1a", 0.7109, 0.6165, 0.1325], ["Ge", "1a", 0.8162, 0.7481, 0.5019], ["Ge", "1a", 0.845, 0.2637, 0.9928], ["Ge", "1a", 0.8492, 0.4942, 0.7527], ["Ge", "1a", 0.854, 0.9838, 0.2615]]}}, "values": {"formation_energy_eV_per_atom": 0.112, "energy_above_hull_meV_per_atom": 112, "cohesive_energy_eV_per_atom": 3.78, "band_gap_eV": 0.0, "states_at_fermi_level_per_eV_per_atom": 0.35, "unenhanced_sommerfeld_coefficient_mJ_per_K2_per_mol_of_atoms": 0.84, "density_g_per_cm3": 7.59, "volume_Å3_per_atom": 14.81, "magnetic_order": "none", "dimensions_of_bonding": 3, "is_polar": true, "nearest_neighbours_Å": {"Cu–Ge": 2.41, "Cu–Cu": 2.42}, "neighbours": {"Cu1, Cu2, Cu3, Cu4, Cu7, Cu10, Cu13, Cu14, Cu17 and Cu19": "3 Cu at 2.42 to 2.57 Å and 6 Ge at 2.42 to 2.76 Å", "Cu5 and Cu16": "2 Cu at 2.42 to 2.46 Å and 6 Ge at 2.47 to 2.57 Å", "Cu6, Cu11, Cu12 and Cu15": "6 Ge at 2.44 to 2.71 Å and 4 Cu at 2.45 to 2.59 Å", "Cu8, Cu9 and Cu18": "5 Ge at 2.41 to 2.62 Å and 6 Cu at 2.52 to 2.59 Å", "Ge1 and Ge8": "8 Cu at 2.42 to 2.70 Å", "Ge2, Ge3, Ge5, Ge6, Ge7, Ge9, Ge10, Ge12, Ge13 and Ge14": "7 Cu at 2.41 to 2.76 Å", "Ge4 and Ge11": "6 Cu at 2.53 to 2.58 Å", "Ge15": "6 Cu (3 at 2.51, 2 at 2.53 and 1 at 2.56 Å)", "Ge16": "7 Cu at 2.44 to 2.66 Å"}, "shortest_distances_of_other_pairs_Å": {"Ge–Ge": 3.07}, "lowest_mixture_of_other_formulas": [{"formula": "Cu", "share_of_atoms": 0.543}, {"formula": "Ge", "share_of_atoms": 0.457}], "energy_above_that_mixture_meV_per_atom": 112}, "notes_on_the_results": {"notes": ["The relaxed crystal is itself among the listed phases, one built by analogy with a form of Cu₁₉Sn₁₆.", "No lower state came from starting with parallel spins."]}, "run_times": {"relaxation_and_ground_state": ["The learned potential PET-MAD, first guess at the structure, which DFT may not use (35 atoms): 15 s on 4 vCPUs (AMD EPYC).", "r²SCAN single point, 5 runs (35 atoms): from 56 s (24 k-points, spin-polarised) to 2.5 min (180 k-points) on 16 vCPUs (Intel Xeon), summing to 9.3 min.", "r²SCAN relaxation, 2 runs (35 atoms): 1.9 min (80 k-points, 5 steps) and 5.2 min (180 k-points, 4 steps) on 16 vCPUs (Intel Xeon).", "r²SCAN single point with band energies (35 atoms, 96 k-points, bands at 259 k-points): 4.5 min on 16 vCPUs (Intel Xeon).", "Together these used 5.6 vCPU-hours."]}}